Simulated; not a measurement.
{"formula": "Gd3CuSnS7", "space_group": "P6_3", "property": "phonon spectrum", "method": {"name": "harmonic phonons by finite displacements in r²SCAN", "program": "The DFT code for the forces and phonopy 4.13 for the interpolation, with our own scripts for the force constants and sums", "known_error": "In our tests of r²SCAN on magnetic insulators, mostly with a U, the highest optical frequency at Γ, without any longitudinal shift, was typically 1% from the measured one and at worst 35% (17 crystals), and the entropy, which lacks the spins' part, up to 22% too low (4)."}, "notes": ["The force constants are from frozen waves at 8 distinct wavevectors, on a superlattice that is at least 12 Å across.", "Its magnetic state has less symmetry than its space group, as has any distortion that comes with it, which can split modes, and where it makes two kinds of one named point, the softer is listed.", "The LO–TO splitting is from Born charges and ε∞ found by perturbation theory with PBEsol, on the crystal as relaxed in PBEsol, so the longitudinal modes and the highest frequency are less sure than the rest.", "The optical frequencies at Γ are without the shift of the longitudinal modes.", "The sums over the modes are given whether or not the crystal survives to each temperature, and leave out anharmonicity, thermal expansion and the spins' part.", "The forces are those of its calculated ferrimagnetic order at 0 K.", "An instability between the calculated wavevectors could be missed, as could a weak one to a uniform strain.", "The Debye temperature is that of a Debye spectrum with the same mean frequency, and can lie far from the usual one, which rests on the sound waves.", "The dispersion's lines are in the reciprocal axes of the conventional cell, and run from Γ up to the wave that doubles the primitive cell. A point with * is interpolated, which is least sure for the lowest branches, and can make a real mode imaginary. At ζ = 0 the longitudinal modes have their shift for that direction. The moments make some equivalent directions unlike. Each line is only one of those, and its indices don't say which.", "The values leave out spin–orbit coupling.", "The remaining notes are on the crystal's structure and ground state.", "The gap in r²SCAN is typically 20 to 30% too narrow, by our tests.", "r²SCAN can choose the wrong magnetic order, or give one to a crystal that really has none."], "caution": "The crystal's structure or ground state is in some doubt; see the notes after the results.", "values": {"has_imaginary_modes": false, "highest_frequency_cm-1": 390, "optical_frequencies_at_gamma_cm-1": [37, 59, 66, 66, 72, 72, 73, 74, 78, 78, 83, 86, 86, 91, 91, 97, 97, 101, 101, 112, 112, 117, 118, 118, 123, 145, 145, 171, 179, 181, 181, 187, 187, 189, 197, 197, 206, 207, 207, 211, 211, 213, 219, 219, 221, 221, 227, 227, 238, 240, 260, 266, 266, 279, 279, 311, 318, 326, 326, 327, 327, 346, 351, 357, 357, 364, 364, 382, 384], "highest_longitudinal_frequency_at_gamma_cm-1": 390, "frequencies_at_zone_boundary_cm-1": {"M": [37, 40, 44, 45, 59, 64, 65, 68, 69, 73, 73, 75, 75, 83, 83, 88, 93, 94, 98, 98, 101, 106, 110, 112, 112, 118, 128, 129, 131, 135, 174, 176, 180, 183, 186, 186, 190, 194, 198, 204, 208, 209, 213, 215, 216, 219, 221, 222, 224, 228, 236, 237, 256, 262, 271, 273, 278, 290, 313, 319, 324, 326, 327, 329, 349, 350, 356, 363, 364, 367, 383, 383], "L": [39, 39, 46, 46, 57, 57, 60, 60, 68, 68, 70, 70, 75, 75, 84, 84, 90, 90, 104, 104, 108, 108, 112, 112, 114, 114, 120, 120, 143, 143, 174, 174, 178, 178, 180, 180, 198, 198, 201, 201, 205, 205, 215, 215, 221, 221, 222, 222, 227, 227, 240, 240, 258, 258, 271, 271, 284, 284, 316, 316, 325, 325, 327, 327, 355, 355, 359, 359, 361, 361, 382, 382], "A": [42, 42, 49, 49, 55, 55, 56, 56, 59, 59, 64, 64, 82, 82, 83, 83, 89, 89, 104, 104, 110, 110, 110, 110, 114, 114, 117, 117, 148, 148, 174, 174, 177, 177, 180, 180, 199, 199, 201, 201, 209, 209, 212, 212, 221, 221, 226, 226, 232, 232, 239, 239, 258, 258, 269, 269, 283, 283, 315, 315, 326, 326, 326, 326, 355, 355, 359, 359, 360, 360, 383, 383]}, "dispersion_cm-1": {"(ζ, 0, 0)": {"ζ = 0": [0, 0, 0, 37, 59, 66, 66, 72, 72, 73, 74, 78, 78, 83, 86, 87, 91, 91, 97, 97, 101, 102, 112, 112, 117, 118, 123, 124, 145, 145, 171, 179, 181, 181, 187, 187, 189, 197, 202, 206, 207, 207, 211, 213, 215, 219, 221, 221, 227, 227, 238, 240, 258, 260, 266, 266, 279, 290, 311, 318, 326, 326, 327, 328, 346, 351, 357, 363, 364, 364, 382, 384], "ζ = 1/4*": [23, 25, 38, 44, 59, 63, 65, 67, 69, 73, 74, 75, 77, 85, 86, 87, 92, 93, 96, 97, 102, 104, 111, 112, 118, 119, 122, 125, 140, 141, 172, 178, 180, 182, 185, 188, 190, 195, 199, 205, 208, 210, 211, 212, 216, 219, 220, 222, 225, 227, 237, 238, 257, 260, 268, 270, 279, 290, 312, 318, 325, 326, 326, 328, 348, 351, 357, 363, 364, 366, 382, 384], "ζ = 1/2": [37, 40, 44, 45, 59, 64, 65, 68, 69, 73, 73, 75, 75, 83, 83, 88, 93, 94, 98, 98, 101, 106, 110, 112, 112, 118, 128, 129, 131, 135, 174, 176, 180, 183, 186, 186, 190, 194, 198, 204, 208, 209, 213, 215, 216, 219, 221, 222, 224, 228, 236, 237, 256, 262, 271, 273, 278, 290, 313, 319, 324, 326, 327, 329, 349, 350, 356, 363, 364, 367, 383, 383]}, "(ζ, ζ, 0)": {"ζ = 0": [0, 0, 0, 37, 59, 66, 66, 72, 72, 73, 74, 78, 78, 83, 86, 87, 91, 91, 97, 97, 101, 102, 112, 112, 117, 118, 123, 124, 145, 145, 171, 179, 181, 181, 187, 187, 189, 197, 202, 206, 207, 207, 211, 213, 215, 219, 221, 221, 227, 227, 238, 240, 258, 260, 266, 266, 279, 290, 311, 318, 326, 326, 327, 328, 346, 351, 357, 363, 364, 364, 382, 384], "ζ = 1/3*": [41, 48, 48, 50, 57, 57, 58, 70, 70, 70, 73, 76, 76, 76, 90, 90, 91, 94, 97, 97, 105, 105, 112, 112, 113, 119, 127, 127, 132, 132, 175, 175, 179, 184, 185, 185, 192, 192, 197, 206, 206, 211, 214, 214, 215, 221, 221, 221, 226, 226, 236, 237, 253, 267, 272, 272, 284, 284, 313, 319, 324, 324, 328, 328, 349, 349, 356, 364, 366, 366, 383, 383], "ζ = 1/2": [37, 40, 44, 45, 59, 64, 65, 68, 69, 73, 73, 75, 75, 83, 83, 88, 93, 94, 98, 98, 101, 106, 110, 112, 112, 118, 128, 129, 131, 135, 174, 176, 180, 183, 186, 186, 190, 194, 198, 204, 208, 209, 213, 215, 216, 219, 221, 222, 224, 228, 236, 237, 256, 262, 271, 273, 278, 290, 313, 319, 324, 326, 327, 329, 349, 350, 356, 363, 364, 367, 383, 383]}, "(0, 0, ζ)": {"ζ = 0": [0, 0, 0, 37, 59, 66, 66, 72, 72, 74, 75, 78, 78, 83, 86, 86, 91, 91, 97, 97, 101, 101, 112, 112, 118, 118, 118, 123, 145, 148, 171, 179, 181, 181, 187, 187, 197, 197, 203, 207, 207, 211, 211, 213, 219, 219, 221, 221, 227, 227, 233, 240, 247, 260, 266, 266, 279, 279, 311, 320, 326, 326, 327, 327, 348, 351, 357, 357, 364, 364, 382, 390], "ζ = 1/4*": [30, 31, 44, 50, 56, 56, 61, 62, 62, 68, 70, 71, 75, 78, 83, 83, 87, 90, 105, 105, 107, 107, 111, 112, 116, 116, 118, 122, 142, 148, 171, 177, 178, 181, 181, 186, 199, 200, 203, 205, 205, 208, 214, 214, 215, 221, 224, 224, 224, 234, 236, 241, 252, 260, 262, 275, 276, 282, 312, 318, 326, 326, 326, 327, 352, 353, 357, 358, 362, 363, 382, 387], "ζ = 1/2": [42, 42, 49, 49, 55, 55, 56, 56, 59, 59, 64, 64, 82, 82, 83, 83, 89, 89, 104, 104, 110, 110, 110, 110, 114, 114, 117, 117, 148, 148, 174, 174, 177, 177, 180, 180, 199, 199, 201, 201, 209, 209, 212, 212, 221, 221, 226, 226, 232, 232, 239, 239, 258, 258, 269, 269, 283, 283, 315, 315, 326, 326, 326, 326, 355, 355, 359, 359, 360, 360, 383, 383]}}, "density_of_states": {"bin_width_cm-1": 20, "percent_of_modes": [0, 2, 6, 11, 8, 10, 3, 2, 5, 7, 10, 9, 2, 4, 2, 3, 6, 5, 4, 3]}, "mean_frequency_cm-1": 189, "mean_frequency_by_element_cm-1": {"Gd": 97, "Cu": 139, "Sn": 149, "S": 241}, "debye_temperature_of_the_mean_frequency_K": 362, "widest_gap_cm-1": 22, "branch_groups": [{"branches": 30, "range_cm-1": [0, 149], "kinetic_energy_percent": {"Gd": 54, "S": 16, "Sn": 15, "Cu": 15}}, {"branches": 22, "range_cm-1": [171, 241], "kinetic_energy_percent": {"S": 91}}, {"branches": 6, "range_cm-1": [247, 290], "kinetic_energy_percent": {"S": 93}}, {"branches": 6, "range_cm-1": [311, 329], "kinetic_energy_percent": {"S": 82, "Cu": 17}}, {"branches": 6, "range_cm-1": [346, 367], "kinetic_energy_percent": {"S": 88, "Sn": 11}}, {"branches": 2, "range_cm-1": [382, 390], "kinetic_energy_percent": {"S": 79, "Sn": 21}}], "zero_point_energy_meV_per_atom": 35.1, "vibrational_free_energy_meV_per_atom": {"50 K": 34, "100 K": 30, "200 K": 11, "298 K": -18, "600 K": -149, "1000 K": -383}, "vibrational_entropy_J_per_K_mol_atoms": {"50 K": 4.2, "100 K": 11.6, "200 K": 24.1, "298 K": 32.8, "600 K": 49.5, "1000 K": 62.1}, "isochoric_heat_capacity_J_per_K_mol_atoms": {"50 K": 7.2, "100 K": 14.5, "200 K": 20.9, "298 K": 22.9, "600 K": 24.4, "1000 K": 24.7}, "isochoric_specific_heat_at_298_K_J_per_g_K": 0.313, "mean_on_site_force_constant_N_per_m": {"Gd": 110, "Cu": 107, "Sn": 242, "S": 122}, "rms_displacement_along_one_axis_at_298_K_Å": {"Gd": 0.099, "Cu": 0.125, "Sn": 0.093, "S": 0.097}, "rms_displacement_along_one_axis_at_0_K_Å": {"Gd": 0.037, "Cu": 0.052, "Sn": 0.038, "S": 0.052}, "rms_displacement_by_axis_at_298_K_Å": {"Gd": {"c": 0.106, "perpendicular to c": 0.095}, "Cu": {"c": 0.17, "perpendicular to c": 0.096}, "Sn": {"c": 0.079, "perpendicular to c": 0.099}, "S": {"c": 0.103, "perpendicular to c": 0.094}}}, "structure": {"cell": {"a": 9.825, "c": 6.261}, "sites": [["Gd", "6c", 0.151, 0.3601, 0], ["Cu", "2a", 0, 0, 0.1086], ["Sn", "2b", "1/3", "2/3", 0.4331], ["S", "2b", "1/3", "2/3", 0.8132], ["S", "6c", 0.0836, 0.5622, 0.2573], ["S", "6c", 0.1133, 0.2588, 0.5777]], "relaxed_in": "r²SCAN", "starting_structure": "a calculated one from the Materials Project"}, "ground_state": {"method": "r²SCAN", "program": "dft", "energy_above_hull_meV_per_atom": 0, "magnetic_order": "ferrimagnetic", "kind_of_order_is_decided_in_this_method": false}, "notes_on_the_results": {"notes": ["The zone's boundary is listed only where a wave doubles the cell. The softest mode there has 68% of its kinetic energy on Gd, 17% on S and 14% on Sn, and moves the atoms mostly perpendicular to c. Gd moves furthest.", "The remaining notes are on the crystal's structure and ground state.", "The magnetic order is undecided, since the lowest states are too close to rank with confidence."]}, "run_times": {"this_property": ["r²SCAN single point, 327 runs (spin-polarised): from 44 s (24 atoms, 64 k-points) to 4.5 min (48 atoms, 32 k-points) on 16 vCPUs (AMD EPYC), summing to 11 h.", "PBEsol single point, 2 runs (24 atoms, spin-polarised): 22 s (36 k-points) and 30 s (96 k-points) on 16 vCPUs (AMD EPYC).", "PBEsol relaxation (24 atoms, 36 k-points, spin-polarised, 7 steps): 47 s on 16 vCPUs (AMD EPYC).", "PBEsol single point with band energies, 3 runs (24 atoms, 96 k-points, spin-polarised): from 42 s (bands at 33 k-points) to 83 s (bands at 74 k-points) on 16 vCPUs (AMD EPYC), summing to 3.0 min.", "PBEsol DFPT permittivity and Born charges with their ground state (24 atoms, 48 k-points, further k-points of its own for the field's response, spin-polarised): 3.1 min on 16 vCPUs (AMD EPYC).", "phonopy, phonon spectrum and thermal properties from given force constants (24 atoms): 14 s on 4 vCPUs (Intel Xeon).", "phonopy, phonon density of states from given force constants (24 atoms): 4 s on 4 vCPUs (Intel Xeon).", "phonopy, phonon dispersion from given force constants (24 atoms): 2 s on 4 vCPUs (Intel Xeon).", "Together these used 185 vCPU-hours."]}}